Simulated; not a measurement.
{"formula": "K3SbS4", "space_group": "Cmc2_1", "property": "the optical frequencies, with the atoms that move in each", "method": {"name": "lattice dynamics at Γ, starting from the crystal as relaxed in revPBE", "program": "our DFT code", "run_in": "revPBE", "as_run": ["Our DFT code calculated the vibrations at Γ by perturbation theory in revPBE, for the relaxed crystal."], "in_general": "The harmonic frequencies at the zone centre of the primitive cell are calculated in the ground state's own method and magnetic order, for a metal or an insulator. They leave out the longitudinal shift, anharmonicity and the rest of the zone, so they can't show that a crystal is stable. Against 15 or more crystals' measurements, r²SCAN's and HSE06's highest frequency was typically 2 or 3% off, more if soft. Our DFT code gives the force constants, or VASP the forces on displaced atoms, from which our own scripts take them. The scripts impose the crystal's symmetry and the acoustic sum rule, and find the modes."}, "notes": ["Our DFT code calculated the vibrations at Γ by perturbation theory in revPBE, for the relaxed crystal."], "caution": "Some of these results are doubtful; see the notes after them.", "values": {"lowest_optical_vibration_at_Γ_in_cm⁻¹": -14, "highest_vibration_at_Γ_without_the_longitudinal_shift_in_cm⁻¹": 358}, "structure": {"cell": {"a": 11.243, "b": 11.817, "c": 7.998}, "sites": [["K", "4a", 0, 0.1906, 0], ["K", "8b", 0.2168, 0.4595, 0.0029], ["Sb", "4a", 0, 0.2584, 0.5011], ["S", "4a", 0, 0.078, 0.3684], ["S", "4a", 0, 0.4035, 0.294], ["S", "8b", 0.1725, 0.2755, 0.6704]], "relaxed_in": "revPBE", "starting_structure": "a measured one from the Crystallography Open Database"}, "notes_on_the_results": {"notes": ["Optical vibrations at Γ in cm⁻¹, each with the element that has the largest share of its kinetic energy: 14i (75% K), 34 (82% K), 45 (46% K), 47 (85% K), 47 (36% Sb), 47 (43% Sb), 52 (69% K), 64 (79% K), 65 (77% K), 83 (70% S), 83 (64% S), 85 (55% K), 87 (61% S), 89 (57% S), 89 (67% S), 91 (71% K), 95 (89% K), 102 (83% K), 103 (74% K), 103 (52% K), 106 (83% K), 107 (86% K), 109 (61% K), 111 (87% K), 112 (65% K), 116 (59% K), 123 (62% K), 150 (98% S), 153 (95% S), 159 (99% S), 159 (92% S), 169 (77% S), 171 (79% S), 171 (81% S), 177 (82% S), 178 (80% S), 179 (81% S), 337 (98% S), 337 (99% S), 343 (76% S), 346 (77% S), 349 (75% S), 352 (73% S), 354 (73% S), 358 (72% S). In a polar crystal these are the transverse frequencies.", "The lowest frequency is too near zero to tell whether the crystal would distort, since for such a vibration a real one under 20 cm⁻¹ can't be told from an imaginary one.", "By site, the lowest vibration's kinetic energy is 55% K1, 20% K2 and 18% S3.", "With an imaginary vibration, no element's frequency in step with its copies is given, nor the root mean square of all."], "on_the_method": {"caveats": ["The lowest frequency is too near zero to tell whether the crystal would distort, since for such a vibration a real one under 20 cm⁻¹ can't be told from an imaginary one."]}}, "run_times": {"this_calculation": ["Our DFT code, revPBE DFPT Γ-point phonons with their ground state (16 atoms, 32 k-points): 30 s on 16 vCPUs (AMD EPYC)."]}}